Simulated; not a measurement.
{"formula": "Ba2ScSb2", "space_group": "Ibam", "property": "magnetic ground state among collinear orders", "method": {"name": "r²SCAN+rVV10", "program": "dft", "known_error": "On metals with no moment on V to Ni or in an f shell in our tests, it told rightly whether a magnet has a net moment or is an antiferromagnet in 4 of 7, gave moments to 7 of 18 that have no magnetic order, and made weak magnets' moments several times too large. Its competing phases and elements may have used any of our builds. Put on one zero, their energies agreed within 0.13 meV per atom in nine of ten, but about one magnetic run in fifty ended in another state."}, "notes": ["The moments are spins alone, and a site's is that within a sphere whose radius is about 0.4 of its atom's shortest bond.", "The values with spin–orbit coupling rest on a further run, with no atom moved and the spins started along c. All the others leave it out.", "r²SCAN+rVV10 can give a metal moments that are too large, or that the real one lacks, and can choose the wrong order."], "caution": "Some of these results are doubtful; see the notes after them.", "structure": {"cell": {"a": 7.591, "b": 14.367, "c": 6.995}, "sites": [["Ba", "8j", 0.1796, 0.355, 0], ["Sc", "4a", 0, 0, 0.25], ["Sb", "8j", 0.2176, 0.1116, 0]], "relaxed_in": "r²SCAN+rVV10", "starting_structure": "a calculated one from the Alexandria database"}, "values": {"magnetic_order": "antiferromagnetic", "kind_of_order_is_decided_in_this_method": true, "net_moment_μB_per_formula_unit": 0.0, "site_moments_μB": {"Ba": [0.03, -0.03], "Sc": [0.44, -0.44]}, "with_spin_orbit": {"sizes_of_spin_moments_μB": {"Sc": 0.45}}, "without_it_on_the_same_k_points": {"sizes_of_spin_moments_μB": {"Sc": 0.45}}, "list_of_orders": [{"order": "the ground state's order (spins opposed in none of the Sc–Sc pairs at 3.50 Å, none at 7.59 Å and all at 8.12 Å)", "energy_meV_per_magnetic_atom": -5.1}, {"order": "parallel spins", "energy_meV_per_magnetic_atom": 0}, {"order": "spins opposed in none of the Sc–Sc pairs at 3.50 Å, all at 7.59 Å and half at 8.12 Å", "energy_meV_per_magnetic_atom": 0.8}, {"order": "spins opposed in half of the Sc–Sc pairs at 3.50 Å, all at 7.59 Å and half at 8.12 Å (0.3 μB on Sc)", "energy_meV_per_magnetic_atom": 32}]}, "ground_state": {"method": "r²SCAN+rVV10", "program": "dft", "energy_above_hull_meV_per_atom": 40}, "notes_on_the_results": {"notes": ["By their coarse meshes of k-points, the list's energies can be several meV off.", "Spins are parallel out to 7.59 Å, and opposed in all of the Sc–Sc pairs at 8.12 Å and in none at 8.36 Å. The spins form alternating (010) layers, 7.2 Å apart.", "This is the lowest state found from ten collinear starts. The list's distances and energies, per Sc, are from rougher runs with fewer k-points, on the structure relaxed from parallel spins. With the full k-points, and relaxed only where that promised a gain, this state lies 4.5 meV per Sc below parallel spins. Relaxing this order promised next to no gain, so its structure is the one to which the parallel start relaxed. The list leaves out further states, from +32 up."]}}